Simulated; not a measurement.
{"formula": "C9H17NO6", "space_group": "P2_1", "property": "Pockels effect", "method": {"name": "r²SCAN perturbation theory for χ⁽²⁾, the Raman tensors and the Born charges, and r²SCAN+rVV10 finite displacements for the vibrations at Γ, in a clamped cell at 0 K and at low optical frequency", "program": "The DFT code, with our own scripts for combining those by Veithen, Gonze and Ghosez's formula", "known_error": "The error of these figures isn't known, since our tests against measurement counted no such run."}, "notes": ["The groups that contain hydrogen are held in one orientation here. In a real crystal such groups often turn or are disordered, which can average their share of the effect away.", "The remaining notes are on the crystal's structure and ground state.", "The gap in r²SCAN+rVV10 is typically 20 to 30% too narrow, by our tests."], "caution": "Some of these results are doubtful; see the notes after them.", "structure": {"cell": {"a": 4.753, "b": 16.596, "c": 6.528, "beta": 100.17}, "sites": [["C", "2a", -0.0043, 0, 0.2724], ["C", "2a", 0.0178, 0.7551, 0.1664], ["C", "2a", 0.0573, 0.1655, 0.8216], ["C", "2a", 0.1327, 0.9499, 0.6321], ["C", "2a", 0.1987, 0.2051, 0.1763], ["C", "2a", 0.2927, 0.1525, 1.0103], ["C", "2a", 0.2481, 0.9758, 0.4371], ["C", "2a", 0.3817, 0.9345, 0.8086], ["C", "2a", 0.4237, 0.2219, 0.3662], ["H", "2a", 0.0079, 0.1789, 0.2217], ["H", "2a", 0.0471, 0.8136, 0.8837], ["H", "2a", 0.0157, 1.0018, 0.6791], ["H", "2a", 0.0774, 0.2933, 0.7284], ["H", "2a", 0.1276, 0.628, 0.1647], ["H", "2a", 0.1218, 0.1506, 0.6741], ["H", "2a", 0.2319, 0.3979, 0.4794], ["H", "2a", 0.3229, 0.0899, 0.0583], ["H", "2a", 0.2465, 0.7671, 0.1961], ["H", "2a", 0.2765, 0.318, 0.0553], ["H", "2a", 0.2168, 0.4747, 1.0115], ["H", "2a", 0.3376, 0.2575, 0.4811], ["H", "2a", 0.38, 0.9093, 0.2231], ["H", "2a", 0.3805, 0.0296, 0.4763], ["H", "2a", 0.4996, 0.1738, 0.9798], ["H", "2a", 0.395, 0.7548, 0.6746], ["H", "2a", 0.4973, 0.6646, 0.5642], ["O", "2a", 0.0276, 0.4576, 0.8978], ["O", "2a", 0.0444, 0.3815, 0.4025], ["O", "2a", 0.1635, 0.5544, 0.6945], ["O", "2a", 0.3943, 0.8706, 0.9129], ["O", "2a", 0.4158, 0.9127, 0.3743], ["O", "2a", 0.4371, 0.491, 0.1621], ["N", "2a", 0.1015, 0.2805, 0.0537]], "relaxed_in": "r²SCAN+rVV10", "starting_structure": "a measured one from the Crystallography Open Database"}, "values": {"largest_r_pm_per_V": null, "largest_n3r_pm_per_V": null, "largest_n3r_over_the_permittivity_along_the_field_pm_per_V": null}, "ground_state": {"method": "r²SCAN+rVV10", "program": "dft", "energy_above_hull_meV_per_atom": 132, "magnetic_order": "none"}, "notes_on_the_results": {"notes": ["This run failed a check, so its figures are only in these notes, as calculated, and aren't given as values. Most of the result comes from the ions, and a proton lies in a short hydrogen bond. Harmonic vibrations describe such a bond poorly, since they leave out the proton's zero-point motion and tunnelling.", "The electrons' response keeps r²SCAN's own gap, which is about 5.2 eV on its k-mesh, though a mesh can miss the band edges. The cell is clamped, as above its acoustic resonances, so the part that a piezoelectric strain adds is left out.", "r in pm/V, with its electrons' and its ions' parts in brackets, and x along a, y along b and z normal to both: r₂₂ = +1.19 (−0.01, +1.20), r₄₃ = +0.78 (+0.22, +0.56), r₆₁ = −0.76 (−0.12, −0.64), r₁₂ = −0.76 (−0.12, −0.63), r₃₂ = +0.58 (+0.22, +0.36), r₆₃ = −0.49 (−0.08, −0.41), and the other independent entries are smaller.", "The largest coefficient for any polarisation of the light and direction of the field is 1.25 pm/V, for light polarised at θ = 62° from z and φ = 96° from x, and a field at θ = 54° from z and φ = 86° from x. The clamped permittivity along that field is 3.94.", "Of that coefficient, taken as positive, the electrons give +0.15 pm/V and the ions +1.10. The ions' largest parts come from the vibrations at 147 cm⁻¹ (+0.37 pm/V, with its kinetic energy 56% on O and 31% on C) and 155 cm⁻¹ (+0.25 pm/V, with 61% on O, 19% on C and 12% on H). With the force constants stiffer by an assumed error of 0.06 eV/Å², the largest r would be about 1.09 pm/V. With them as much softer, it could change far more.", "The electrons' refractive index n at low frequency is 1.539 for light polarised at θ = 57° from z and φ = 180° from x; 1.576 along b; 1.623 at θ = 33° from z and φ = 0° from x (x lies along a, and z is normal to a and b). A field E changes the refractive index n by −n³rE/2.", "The product n³r reaches 4.91 pm/V, for about the same light and field as r.", "The ratio of n³r to the clamped permittivity along the field reaches 1.37 pm/V, for light polarised at θ = 63° from z and φ = 84° from x, and a field at θ = 68° from z and φ = 104° from x. There n is 1.583, the clamped permittivity is 3.52, and r is 1.21 pm/V, of which the electrons give +0.10 pm/V and the ions +1.11. The ions' largest parts come from the vibrations at 147 cm⁻¹ (+0.43 pm/V, with its kinetic energy 56% on O and 31% on C) and 155 cm⁻¹ (+0.31 pm/V, with 61% on O, 19% on C and 12% on H). An assumed error of 0.06 eV/Å² in the force constants could change the r in the largest n³r over the permittivity by about 0.41 pm/V.", "A proton lies in a short hydrogen bond, which harmonic vibrations describe poorly, so the ions' part is rough.", "The remaining notes are on the crystal's structure and ground state.", "Its volume ends 7% smaller than in the measured structure from which it began. The calculation leaves out thermal and zero-point expansion."]}, "run_times": {"this_property": ["r²SCAN DFPT Raman tensors and χ⁽²⁾ with their ground state (66 atoms, 12 k-points, 24-point k-mesh for the density and further k-points of its own for the field's response): 1.7 min on 16 vCPUs (Intel Xeon).", "r²SCAN+rVV10 finite-difference Γ-point phonons with their ground state (66 atoms, 20 k-points): 20 min on 16 vCPUs (Intel Xeon).", "r²SCAN DFPT permittivity and Born charges with their ground state (66 atoms, 20 k-points, further k-points of its own for the field's response): 41 s on 16 vCPUs (Intel Xeon).", "Together these used 5.9 vCPU-hours."]}}